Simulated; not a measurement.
{"formula": "Ti4In3Ga", "space_group": "P4/mmm", "property": "electric field gradients and quadrupole couplings", "method": {"name": "r²SCAN", "program": "dft", "known_error": "In our tests on 74 crystals, none a known magnet or with a U, 83 quadrupole couplings lay typically 10% from the measured ones, but small ones can be far off, and in four salts with nearly degenerate d orbitals Fe's Mössbauer splittings were mostly 1.6 to 3 times too large."}, "notes": ["The gradients are for atoms at rest. Vzz is the tensor's principal value of largest size. A coupling is the size of eQVzz/h, for the isotope's tabulated quadrupole moment Q (Stone, IAEA, INDC(NDS)-0833, 2021). A site's number counts its element's sites in the structure's order.", "Spin–orbit coupling is left out, which can move the gradients at and beside In. In our tests it moved some heavy elements' by next to nothing, and Bi's in Bi₂Se₃ by over half.", "The gradients are those of the magnetic state, whose order, uneven filling of the orbitals or slight distortion can give a site a gradient or an asymmetry that the structure's symmetry forbids. Where it makes a site's atoms differ, the largest is given. An NQR line leaves out the hyperfine field of that order, which would split it."], "caution": "The crystal's structure or ground state is in some doubt; see the notes after the results.", "values": {"sites": {"Ti1": {"Vzz_1e21_V_per_m2": -2.9, "asymmetry": 0.37, "isotope": "49Ti", "quadrupole_coupling_size_MHz": 17.3, "highest_NQR_line_MHz": 3.66}, "Ti2": {"Vzz_1e21_V_per_m2": 3.06, "asymmetry": 0.06, "isotope": "49Ti", "quadrupole_coupling_size_MHz": 18.3, "highest_NQR_line_MHz": 3.92}, "In1": {"Vzz_1e21_V_per_m2": -13.4, "asymmetry": 0.1, "isotope": "115In", "quadrupole_coupling_size_MHz": 251, "highest_NQR_line_MHz": 41.8}, "In2": {"Vzz_1e21_V_per_m2": -12.2, "asymmetry": 0.11, "isotope": "115In", "quadrupole_coupling_size_MHz": 228, "highest_NQR_line_MHz": 37.9}, "Ga": {"Vzz_1e21_V_per_m2": -9.04, "asymmetry": 0.02, "Vzz_axis": "along c", "isotope": "69Ga", "quadrupole_coupling_size_MHz": 37.4, "highest_NQR_line_MHz": 18.7}}}, "structure": {"cell": {"a": 2.937, "c": 16.887}, "sites": [["Ti", "2g", 0, 0, 0.13], ["Ti", "2g", 0, 0, 0.3916], ["In", "1c", 0.5, 0.5, 0], ["In", "2h", 0.5, 0.5, 0.2606], ["Ga", "1d", 0.5, 0.5, 0.5]], "relaxed_in": "r²SCAN", "starting_structure": "a calculated one from the Alexandria database"}, "ground_state": {"method": "r²SCAN", "program": "dft", "energy_above_hull_meV_per_atom": 18, "magnetic_order": "antiferromagnetic"}, "notes_on_the_results": {"notes": ["By Löwdin's projections, Ga's p orbital along the axis of Vzz holds 1.02 electrons, and the two across it 0.77 each on average. These counts move charge from anions to cations, so they compare only between sites with like neighbours, and to about 0.03 electron. In our tests such counts followed large changes of a gradient, but not always those of about 10%.", "At Ti1, Ti2, In1 and In2, a coarser mesh of k-points may change the gradient by up to a quarter, or by 0.04 × 10²¹ V/m² where it is small.", "The remaining notes are on the crystal's structure and ground state.", "Only some starts reach its moments, and DFT often gives such a metal moments that the real one lacks, so this one's may not be real.", "In its magnetic order, a distortion strains the crystal by up to 0.5%, which is averaged out in the structure that is given."]}, "run_times": {"this_property": ["r²SCAN single point with electric field gradients, 2 runs (16 atoms, spin-polarised): 1.8 min (288 k-points) and 2.8 min (672 k-points) on 16 vCPUs (AMD EPYC).", "r²SCAN single point (16 atoms, 288 k-points, spin-polarised): 1.9 min on 16 vCPUs (AMD EPYC).", "Together these used 1.7 vCPU-hours."]}}